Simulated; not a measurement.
{"subject": "Diffusion of one Rh adatom on Ag(110)", "series": ["Adatoms on Ag(110), in which the adatom changes", "Rh adatoms on metals' fcc (110) faces, in which the substrate's metal changes"], "substrate": "The cell has Ag₈₄ and one adatom, in 11.53 × 12.23 Å at 90°, and is 24.1 Å high. It was cut from the fcc crystal (a = 4.077 Å in r²SCAN+rVV10), with close-packed rows along x, and its lowest 36 atoms are held. The clean slab was relaxed in each semilocal method, also from one random shake, which found nothing lower by over 0.02 eV. No other reconstruction was tried, whatever the real face does.", "method": {"r²SCAN+rVV10": "Plane-wave PAW in the DFT code, with a cutoff of 450 eV (the middle of a smooth one), 3 × 3 k-points centred on Γ, Gaussian smearing of 0.15 eV extrapolated to zero, and a dipole correction. Spin is collinear, with a free moment. Each site and saddle is converged to 0.03 eV/Å on DFT's own forces, and each saddle's DFT curvature along its path is negative or nearly zero, unless a doubt says otherwise. Forces had an SCF tolerance of 1e-6 eV an atom, which is looser than the default. Each energy had the default, and the program's search for lower electronic states.", "PBEsol": "Converged in the same way at its own lattice constant (-0.6%), with a cutoff of 420 eV. Its points began at r²SCAN+rVV10's, and it had no search of its own for other sites or paths.", "RPBE": "Converged in the same way at its own lattice constant (+3.3%), with a cutoff of 420 eV. Its points began at r²SCAN+rVV10's, and it had no search of its own for other sites or paths.", "search": "The learned potential PET-MAD-S v1.6.0 and then PET-OMat-S v1.0.0, corrected to this case's 17 r²SCAN+rVV10 points, proposed the structures. From 7 unlike places it found 1 site and traced 2 paths between sites, and 2 exchanges with one surface atom, of which DFT followed the lowest if it came within about 0.6 eV of the hops. Every energy here is DFT's, but which sites a saddle joins, and the stability of each point in other directions, rest on that corrected potential.", "left_out": "The energies have no zero-point or thermal part, and no spin–orbit coupling. The cell is neutral, and the surface has no defects but those named."}, "known_errors": ["Against 87 measured barriers on flat faces, mostly of metals, r²SCAN+rVV10's median error is 26% (0.08 eV), more often too high than too low, which misses our mark of 20%. Between cases that share an adatom or a substrate and differ by over 0.1 eV, it has the right order in 169 of 186 pairs, with a mean error of 47% of the mean difference. The measurements have errors too, and those of different laboratories sometimes differ severalfold. On the 67 that all three have, the median errors are 25% in r²SCAN+rVV10, 26% in PBEsol and 19% in RPBE.", "Against 26 measured adsorption energies of metal atoms, nearly all on metals, r²SCAN+rVV10's median error is 26% (0.53 eV; always guessing the measured median gives 15%), and it binds too strongly in 21. That misses our mark of 10%.", "A harder search from other starts, begun on another potential, was made for 24 random cases of this sort. It changed none of 31 barriers by over 0.03 eV, and 2 more had a value in only one of the searches. Rearranged structures are only met by chance, and it met one over 0.1 eV below the usual search's lowest in 1 of those cases. In one its lowest site was 1.6 eV (20%) higher.", "In 15 random cases on flat metals, two more layers with a finer k-mesh and more vacuum changed barriers by a mean of 0.01 eV (2% of their mean size) and at most 0.03 eV, and adsorption energies by a mean of 0.04 eV (1% or less of their mean size) and at most 0.14 eV. In 1 case the larger cell gave no barrier. In one more the two cells' lowest sites were unlike structures, 2.8 eV apart.", "In 11 random cases on flat metals, a wider cell changed barriers by a mean of 0.01 eV (3% of their mean size) and at most 0.07 eV, and adsorption energies by a mean of 0.04 eV (1% of their mean size) and at most 0.11 eV. In one more the two cells' lowest sites were unlike structures, 1.1 eV apart."], "meanings": "An adsorption energy is from the clean slab and the free atom, and is negative where the atom binds. A barrier for hopping is the highest saddle on the lowest route that was found from the adatom's lowest site to a copy of it, less that site's energy. A structure counts as rearranged, and not as a site, if an atom of the slab has left its place, or if the adatom lies over 2 Å below where it would touch the slab from above (by covalent radii). In an exchange the adatom takes a surface atom's place, and that atom becomes the adatom. Its barrier also counts from the lowest site.", "doubts": ["Some of these results are doubtful; see the notes after them."], "energies_eV": {"barrier for hopping, in the easiest direction": {"r²SCAN+rVV10": 0.449, "PBEsol": 0.482, "RPBE": 0.393}, "barrier for hopping, in any other direction": {"r²SCAN+rVV10": 1.702, "PBEsol": 2.001, "RPBE": 1.47}, "barrier for exchange with a surface atom": {"r²SCAN+rVV10": 0.297, "PBEsol": 0.332, "RPBE": 0.241}, "adsorption energy": {"r²SCAN+rVV10": -3.734, "PBEsol": -4.536, "RPBE": -3.098}, "adsorption energy in the rearranged structure": {"r²SCAN+rVV10": -4.201}}, "agreement_between_methods": ["The barrier for hopping spans 0.089 eV among these 3 methods, or 20% of their mean size.", "The adsorption energy spans 1.438 eV among these 3 methods, or 38% of their mean size.", "Of the easiest hop and exchange, exchange is lower in r²SCAN+rVV10, PBEsol and RPBE.", "They agree on the sign of each energy that more than one of them gives."], "rates_per_second": {"about": "At 25, 100, 250 and 400 °C, for crossing one copy of that saddle from the site that its barrier counts from, by transition-state theory with no tunnelling or recrossing. Every method takes r²SCAN+rVV10's prefactors, which treat the adatom alone, on a held slab, as a quantum harmonic oscillator. The prefactors haven't been checked against measurements, and an error of 0.1 eV in a barrier changes a rate 49-fold at 25 °C and 5.6-fold at 400 °C.", "hopping, in the easiest direction": {"prefactor": "2.3e12, 2.2e12, 2.2e12, 2.2e12 (from vibrations of 2.6, 3.9 and 4.1 THz at the site, and 3.9 and 4.6 THz across the saddle)", "r²SCAN+rVV10": "5.8e4, 1.9e6, 1.1e8, 9.8e8", "PBEsol": "1.6e4, 7.0e5, 5.1e7, 5.5e8", "RPBE": "5.1e5, 1.1e7, 3.7e8, 2.6e9", "fastest_over_slowest": "32, 16, 7.2, 4.6"}, "hopping, in any other direction": {"prefactor": "3.0e12, 3.0e12, 3.0e12, 3.0e12 (from vibrations of 2.6, 3.9 and 4.1 THz at the site, and 3.3 and 4.2 THz across the saddle)", "r²SCAN+rVV10": "5.2e-17, 3.1e-11, 1.2e-4, 5.4e-1", "PBEsol": "4.6e-22, 2.9e-15, 1.6e-7, 3.1e-3", "RPBE": "4.3e-13, 4.2e-8, 2.1e-2, 3.0e1", "fastest_over_slowest": "9.5e8, 1.5e7, 1.3e5, 9.5e3"}, "exchange with a surface atom": {"prefactor": "2.3e12, 2.2e12, 2.2e12, 2.2e12 (assumed to be that for hopping in the easiest direction, so these rates may be tenfold off or more)", "r²SCAN+rVV10": "2.1e7, 2.2e8, 3.1e9, 1.3e10", "PBEsol": "5.5e6, 7.4e7, 1.4e9, 7.3e9", "RPBE": "1.9e8, 1.3e9, 1.1e10, 3.5e10", "fastest_over_slowest": "35, 17, 7.5, 4.8"}}, "routes_in_r²SCAN+rVV10": {"barrier for hopping, in the easiest direction": "The route runs along the close-packed rows. On the corrected potential the route has 1 move, of 2.9 Å, and advances by (-2.9, 0.0) Å.", "barrier for hopping, in any other direction": "The route runs across the close-packed rows. On the corrected potential the route has 1 move, of 4.1 Å, and advances by (0.0, -4.1) Å.", "barrier for exchange with a surface atom": "On the corrected potential the Ag atom that is pushed out ends 4.8 Å from where the adatom was, across the close-packed rows."}, "sites_and_saddles_in_r²SCAN+rVV10": {"lowest site": {"place": "a hollow of the trough", "nearest_neighbours_A": "1 Ag at 2.63, 4 Ag at 2.72", "height_over_the_clean_slab's_outermost_atom_A": 1.12, "most_displaced_atom_of_the_slab": "Ag, by 0.18 Å", "adatom's_Bader_charge_e": -0.16, "adatom's_Hirshfeld_moment_muB": 0.96, "cell's_moment_muB": 0.95, "change_in_the_work_function_eV": 0.02, "atoms_around_the_adatom_A": "Rh 0.00 0.00 0.00; Ag 0.00 0.00 -2.63; Ag 1.44 -2.03 -1.09; Ag 1.44 2.03 -1.09; Ag -1.45 -2.02 -1.09; Ag -1.45 2.02 -1.09; Ag 2.87 0.00 -2.43; Ag -2.88 0.00 -2.44"}, "saddle of the hop in the easiest direction": {"energy_over_the_lowest_site_eV": 0.449, "place": "a long bridge, in the trough", "nearest_neighbours_A": "2 Ag at 2.59, 2 Ag at 2.72", "height_over_the_clean_slab's_outermost_atom_A": 1.04, "most_displaced_atom_of_the_slab": "Ag, by 0.35 Å", "adatom's_Bader_charge_e": -0.16, "adatom's_Hirshfeld_moment_muB": 0.99, "cell's_moment_muB": 1.01, "change_in_the_work_function_eV": 0.01, "adatom's_rough_share_of_the_motion_along_the_path": 0.82, "atoms_around_the_adatom_A": "Rh 0.00 0.00 0.00; Ag 0.00 -2.38 -1.02; Ag 0.00 2.38 -1.02; Ag -1.40 0.01 -2.34; Ag 1.40 0.01 -2.34; Ag -2.82 -2.00 -1.00; Ag 2.82 -2.00 -0.99; Ag 2.82 2.03 -1.00; Ag -2.82 2.03 -1.00"}, "saddle of the hop in another direction": {"energy_over_the_lowest_site_eV": 1.702, "place": "a short bridge, on a row", "nearest_neighbours_A": "2 Ag at 2.56", "height_over_the_clean_slab's_outermost_atom_A": 1.98, "most_displaced_atom_of_the_slab": "Ag, by 0.15 Å", "adatom's_Bader_charge_e": -0.04, "adatom's_Hirshfeld_moment_muB": 1.35, "cell's_moment_muB": 1.35, "change_in_the_work_function_eV": -0.1, "adatom's_rough_share_of_the_motion_along_the_path": 0.96, "atoms_around_the_adatom_A": "Rh 0.00 0.00 0.00; Ag 1.58 0.01 -2.01; Ag -1.58 0.01 -2.01; Ag 0.00 -1.99 -3.25; Ag 0.00 2.01 -3.26; Ag 1.44 -4.07 -1.98; Ag -1.44 -4.07 -1.98; Ag 1.44 4.08 -1.97; Ag -1.44 4.08 -1.98; Ag 4.36 0.01 -1.99; Ag -4.36 0.01 -1.99"}, "saddle of the exchange": {"energy_over_the_lowest_site_eV": 0.297, "nearest_neighbours_A": "1 Ag at 2.58, 1 Ag at 2.65, 1 Ag at 2.69, 1 Ag at 2.77, 1 Ag at 2.78", "height_over_the_clean_slab's_outermost_atom_A": 0.76, "most_displaced_atom_of_the_slab": "Ag, by 1.10 Å, with its neighbours 1 Rh at 2.65, 1 Ag at 2.71, 1 Ag at 2.73, 1 Ag at 2.90, 1 Ag at 2.98, 1 Ag at 3.07 Å", "adatom's_Bader_charge_e": -0.18, "adatom's_Hirshfeld_moment_muB": 0.81, "cell's_moment_muB": 0.8, "change_in_the_work_function_eV": 0.08, "adatom's_rough_share_of_the_motion_along_the_path": 0.46, "atoms_around_the_adatom_A": "Rh 0.00 0.00 0.00; Ag 0.97 0.43 -2.35; Ag -0.55 -2.58 -0.20; Ag -0.55 2.54 -0.71; Ag -1.87 0.37 -2.01; Ag 2.19 -1.55 -0.73; Ag 2.27 2.27 -0.71; Ag -3.26 -1.67 -0.72; Ag -0.50 -1.66 -3.53"}, "end of the exchange": {"nearest_neighbours_A": "1 Ag at 2.69, 1 Ag at 2.71, 1 Ag at 2.73, 2 Ag at 2.75, 1 Ag at 2.79, 1 Ag at 2.81, 1 Ag at 2.83", "height_over_the_clean_slab's_outermost_atom_A": -0.19, "most_displaced_atom_of_the_slab": "Ag, by 2.63 Å, with its neighbours 1 Rh at 2.71, 1 Ag at 2.71, 1 Ag at 2.77, 1 Ag at 2.81, 1 Ag at 2.88 Å", "place": "in the place of the atom that it pushed out", "adatom's_Bader_charge_e": -0.24, "adatom's_Hirshfeld_moment_muB": 0.0, "change_in_the_work_function_eV": 0.02, "atoms_around_the_adatom_A": "Rh 0.00 0.00 0.00; Ag 0.01 0.03 -2.69; Ag -1.23 -1.96 1.42; Ag 1.43 -2.04 -1.12; Ag -1.42 2.06 -1.14; Ag 1.43 2.06 -1.13; Ag -1.43 -2.02 -1.29; Ag 2.81 0.02 0.21; Ag -2.82 0.02 0.22; Ag 2.88 0.02 -2.61; Ag -2.88 0.04 -2.63; Ag 0.01 4.10 0.19; Ag 0.03 -4.11 0.21"}}, "clean_surface": {"work_function_eV": {"r²SCAN+rVV10": 4.19, "PBEsol": 4.29, "RPBE": 3.98}, "top_layer's_d_band_centre_from_the_Fermi_level_eV": {"r²SCAN+rVV10": {"Ag": -4.32}}}, "free_atom": {"moment_muB": {"r²SCAN+rVV10": 3.0, "PBEsol": 3.0, "RPBE": 3.0}}, "notes_on_the_results": {"doubts": ["The search met a structure in which the atom has gone beneath the surface, or displaced or reacted with its atoms, and which is 0.47 eV lower in r²SCAN+rVV10. So any barriers are those of a metastable adatom. In r²SCAN+rVV10 that structure is the exchange's end."]}, "run_times": ["r²SCAN+rVV10 relaxation of a bulk metal in the DFT code (1 atoms): 8 s on 8 vCPUs (AMD EPYC).", "r²SCAN+rVV10 relaxation of a clean slab (84 atoms): 518 s on 16 vCPUs (AMD EPYC).", "search for sites and paths on the learned potential PET-MAD-S v1.6.0 (85 atoms): 136 s on 8 vCPUs (Intel Xeon).", "r²SCAN+rVV10 single points that steer the search in the DFT code, 5 runs (85 atoms): 21 to 47 s each on one H100.", "search for sites and paths on the learned potential PET-OMat-S v1.0.0, corrected to the DFT points so far, 2 runs (85 atoms): 127 to 174 s each on 8 vCPUs (Intel Xeon).", "r²SCAN+rVV10 points that settle a minimum, and its search for lower states, in the DFT code, 2 runs (85 atoms): 53 to 84 s each on one H100.", "r²SCAN+rVV10 points that settle a saddle, and its search for lower states, in the DFT code, 3 runs (85 atoms): 76 to 166 s each on one H100.", "r²SCAN+rVV10 single point of a clean slab, with the search for lower states, in the DFT code (84 atoms): 584 s on 16 vCPUs (AMD EPYC).", "r²SCAN+rVV10 states of a free atom in the DFT code (1 atoms): 35 s on 8 vCPUs (AMD EPYC).", "r²SCAN+rVV10 single points for the adatom's vibrations in the DFT code, 3 runs (85 atoms): 76 to 107 s each on one H100.", "PBEsol relaxation of a bulk metal in the DFT code (1 atoms): 8 s on 8 vCPUs (AMD EPYC).", "PBEsol relaxation of a clean slab, 2 runs (84 atoms): 24 to 316 s each on 16 vCPUs (AMD EPYC).", "PBEsol single point of a clean slab, with the search for lower states, in the DFT code (84 atoms): 492 s on 16 vCPUs (AMD EPYC).", "PBEsol states of a free atom in the DFT code (1 atoms): 15 s on 8 vCPUs (AMD EPYC).", "PBEsol points that settle a minimum, and its search for lower states, in the DFT code (85 atoms): 36 s on one H100.", "PBEsol points that settle a saddle, and its search for lower states, in the DFT code, 3 runs (85 atoms): 43 to 63 s each on one H100.", "RPBE relaxation of a bulk metal in the DFT code (1 atoms): 8 s on 8 vCPUs (AMD EPYC).", "RPBE relaxation of a clean slab, 2 runs (84 atoms): 24 to 328 s each on 16 vCPUs (AMD EPYC).", "RPBE single point of a clean slab, with the search for lower states, in the DFT code (84 atoms): 362 s on 16 vCPUs (AMD EPYC).", "RPBE states of a free atom in the DFT code (1 atoms): 13 s on 8 vCPUs (AMD EPYC).", "RPBE points that settle a minimum, and its search for lower states, in the DFT code (85 atoms): 36 s on one H100.", "RPBE points that settle a saddle, and its search for lower states, in the DFT code, 3 runs (85 atoms): 42 to 65 s each on one H100."]}